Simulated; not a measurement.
{"formula": "Zn(N3)2", "space_group": "P2_1/c", "property": "electric field gradients and quadrupole couplings", "method": {"name": "r²SCAN+rVV10", "program": "dft", "known_error": "In our tests on 74 crystals, 83 quadrupole couplings of various elements lay typically 10% from the measured ones, and within 25% four times in five, though small ones can be far off."}, "notes": ["The gradients are for atoms at rest. Vzz is the tensor's principal value of largest size. A coupling is the size of eQVzz/h, for the isotope's tabulated quadrupole moment Q (Stone, IAEA, INDC(NDS)-0833, 2021). A site's number counts its element's sites in the structure's order.", "The remaining notes are on the crystal's structure and ground state.", "r²SCAN makes azides too stable beside N₂. So an azide can seem stable though the real one would release energy by giving off N₂.", "The gap in r²SCAN+rVV10 is typically 20 to 30% too narrow, by our tests."], "caution": "Some of these results are doubtful; see the notes after them.", "structure": {"cell": {"a": 3.434, "b": 16.054, "c": 7.274, "beta": 111.31}, "sites": [["Zn", "4e", 0.0559, 0.0847, 0.1026], ["N", "4e", 0.1604, 0.5378, 0.6741], ["N", "4e", 0.1965, 0.74, 0.6392], ["N", "4e", 0.2962, 0.7016, 0.2325], ["N", "4e", 0.3633, 0.0961, 0.5355], ["N", "4e", 0.3938, 0.6386, 0.3318], ["N", "4e", 0.4065, 0.5677, 0.8234]], "relaxed_in": "r²SCAN+rVV10", "starting_structure": "a calculated one from the Materials Project"}, "values": {"sites": {"Zn": {"Vzz_1e21_V_per_m2": 3.59, "asymmetry": 0.56, "isotope": "67Zn", "quadrupole_coupling_size_MHz": 10.6, "highest_NQR_line_MHz": 3.01}, "N1": {"Vzz_1e21_V_per_m2": 7.85, "asymmetry": 0.29, "Vzz_axis": "towards a neighbouring N", "isotope": "14N", "quadrupole_coupling_size_MHz": 3.88, "highest_NQR_line_MHz": 3.19}, "N2": {"Vzz_1e21_V_per_m2": 2.76, "asymmetry": 0.59, "Vzz_axis": "along a", "isotope": "14N", "quadrupole_coupling_size_MHz": 1.37, "highest_NQR_line_MHz": 1.23}, "N3": {"Vzz_1e21_V_per_m2": 0.75, "asymmetry": 0.84, "Vzz_axis": "at 88° to its shortest bond (to N)", "isotope": "14N", "quadrupole_coupling_size_MHz": 0.37, "highest_NQR_line_MHz": 0.355}, "N4": {"Vzz_1e21_V_per_m2": -1.94, "asymmetry": 0.98, "isotope": "14N", "quadrupole_coupling_size_MHz": 0.961, "highest_NQR_line_MHz": 0.955}, "N5": {"Vzz_1e21_V_per_m2": 8.46, "asymmetry": 0.44, "Vzz_axis": "towards a neighbouring N", "isotope": "14N", "quadrupole_coupling_size_MHz": 4.18, "highest_NQR_line_MHz": 3.59}, "N6": {"Vzz_1e21_V_per_m2": -0.84, "asymmetry": 0.23, "Vzz_axis": "towards a neighbouring N", "isotope": "14N", "quadrupole_coupling_size_MHz": 0.413, "highest_NQR_line_MHz": 0.333}}}, "ground_state": {"method": "r²SCAN+rVV10", "program": "dft", "energy_above_hull_meV_per_atom": 405, "magnetic_order": "none"}, "notes_on_the_results": {"notes": ["By Löwdin's projections, N1's p orbital along the axis of Vzz holds 1.17 electrons, and the two across it 1.51 each on average; N2's p orbital along the axis of Vzz holds 1.10 electrons, and the two across it 1.25 each on average; N5's p orbital along the axis of Vzz holds 1.16 electrons, and the two across it 1.52 each on average. These counts move charge from anions to cations, so they compare only between sites with like neighbours, and to about 0.03 electron. They can explain a change of tens of percent in a gradient, but no smaller one.", "Where the asymmetry is near 1, Vzz's sign and axis say little."]}, "run_times": {"this_property": ["r²SCAN+rVV10 single point with electric field gradients (28 atoms, 120 k-points): 10 s on 16 vCPUs (AMD EPYC).", "r²SCAN+rVV10 single point (28 atoms, 120 k-points): 37 s on 16 vCPUs (AMD EPYC).", "Together these used 13 vCPU-minutes."]}}